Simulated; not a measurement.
{"formula": "Ti2AlO", "space_group": "P6_3/mmc", "property": "dilute substitutional solute", "of": {"solute": "B", "on_the_site_of": "O"}, "method": {"name": "r²SCAN supercell, relaxed in a fixed cell and corrected for its strain", "program": "dft", "known_error": "In pure non-magnetic metals, plain r²SCAN missed 22 measured heats of solution by 0.13 eV on average and up to 0.5, 32 changes of volume by 0.6 Å³ and up to 3.8, with transition metals' the worst, and 18 bindings with a vacancy by 0.07 eV and up to 0.2, and all three heats at saturation were 0.3 to 0.7 eV too high; no compound was checked."}, "notes": ["One atom of B took the place of one of O in a supercell of 96 atoms that repeats every 10.0 Å, and the atoms were relaxed in the fixed cell."], "structure": {"cell": {"a": 2.892, "c": 14.132}, "sites": [["Ti", "4f", "1/3", "2/3", 0.5937], ["Al", "2c", "1/3", "2/3", 0.25], ["O", "2a", 0, 0, 0]], "relaxed_in": "r²SCAN", "starting_structure": "a calculated one, made by putting other elements into a structure from the Materials Project or the Crystallography Open Database and relaxing it with the learned potential PET-OMat"}, "values": {"replaces": "O", "heat_of_solution_from_its_element_eV": -1.05, "chemical_potential_of_the_replaced_atom_for_that_heat_from_its_element_eV": -5.28, "heat_of_solution_at_saturation_eV": 0.46, "change_of_volume_Å3_per_solute_atom": 7.5}, "ground_state": {"method": "r²SCAN", "program": "dft", "energy_above_hull_meV_per_atom": 64, "magnetic_order": "none"}, "notes_on_the_results": {"notes": ["Its heat of solution on O is −1.05 eV, counted from α-rhombohedral B (space group R-3m), so dissolving it gives off heat. By these energies the host lies above a mixture of other phases, and so can't grow in equilibrium. The conditions that those would set stand in for its growth, and of them the one that favours the solute most is taken, with a chemical potential, counted from the element at 0 K, of −5.28 eV for O, in equilibrium with solid TiO from the Materials Project and solid Ti₂O from the Materials Project. At saturation the heat on O is 0.46 eV, with chemical potentials, counted from the elements at 0 K, of −1.51 eV for B and −5.28 eV for O, in equilibrium with solid TiO from the Materials Project, solid TiB₂ from the Materials Project and solid Ti₂O from the Materials Project. The higher the heat at saturation, the less dissolves there. The other elements' sites weren't calculated, and may be cheaper. The host lies 64 meV per atom above its competing phases of other formulas, and is taken as level with them for the chemical potentials, which is a convention: setting them by the host and some of those phases could move a heat by many times that much.", "Relaxing moves the nearest atoms: 6 Ti by 0.01 Å inwards. The B stays on the site, and as nearest neighbours has 6 Ti at 2.12 Å. By the cell's stress and the host's bulk modulus, each atom of B would swell the crystal by 7.5 Å³, or 59% of a mean atom's volume. For the fixed cell's strain, 0.02 eV has been taken off its energy there. This state has no moments, and no run started with one on the solute.", "No site between the atoms was calculated. The cell was relaxed again after the B had been pushed 0.3 Å off its place, so that no symmetry could hold it. That gained no more than 0.02 eV. A lower form may still have been missed. Zero-point motion and the entropy of vibrations are left out."]}, "run_times": {"this_property": ["Choice of a supercell: 2 s on 16 vCPUs (Intel Xeon).", "r²SCAN single point, 3 runs (8 atoms, 1,728 k-points): 15 to 36 s each on 4 vCPUs (Intel Xeon), summing to 87 s.", "r²SCAN single point, 2 runs (96 atoms): 28 s (18 k-points, spin-polarised) and 45 s (144 k-points) on 16 vCPUs (AMD EPYC).", "r²SCAN relaxation in a fixed cell, 3 runs (96 atoms, 18 k-points): from 19 s (4 steps) to 69 s (6 steps) on 16 vCPUs (AMD EPYC), summing to 1.9 min.", "Together these used 56 vCPU-minutes.", "Its runs, timed or not, include those on the perfect crystal, but not any shared ones behind its elements' energies and its competing phases."]}}